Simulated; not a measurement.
{"formula": "Cs2NaPbBr5", "space_group": "Cmc2_1", "property": "relaxed structure and formation energy", "method": {"name": "r²SCAN+rVV10", "program": "dft"}, "notes": ["The values with spin–orbit coupling rest on a further run, with no atom moved. All the others leave it out. In our tests on four compounds of Pb, formation energies lay 0.12 eV per atom below measured enthalpies on average without the coupling, and 0.03 below with it.", "The hull is built from a list of measured and predicted phases of these elements, in the same method. Most of those were relaxed by a learned potential and then loosely by DFT, which in a few left the potential's cell as it was.", "Without spin–orbit coupling, which lowers free atoms of Tl, Pb, Bi and Po, the cohesive energy is too high.", "A label such as Cs1 counts that element's sites, in the structure's order.", "The formation energy is relative to bcc Cs, bcc Na, fcc Pb and solid Br₂.", "Our list of phases has no other structure of this formula, so none was compared.", "Without spin–orbit coupling, the gap in r²SCAN+rVV10 of a halide of Tl or Pb is typically about 10% too narrow.", "With spin–orbit coupling a gap in r²SCAN+rVV10 is usually too narrow, so it needn't be nearer the real one than the gap without."], "caution": "Some of these results are doubtful; see the notes after them.", "values": {"formation_energy_eV_per_atom": -1.65, "energy_above_hull_meV_per_atom": 37, "cohesive_energy_eV_per_atom": 3.12, "band_gap_eV": 3.34, "gap_is_direct": false, "least_direct_gap_eV": 3.42, "density_g_per_cm3": 4.45, "volume_Å3_per_atom": 37.17, "magnetic_order": "none", "formation_energy_with_spin_orbit_eV_per_atom": -1.616, "band_gap_with_spin_orbit_eV": 2.82, "least_direct_gap_with_spin_orbit_eV": 2.89, "dimensions_of_bonding": 3, "is_polar": true, "nearest_neighbours_Å": {"Na–Br": 2.75, "Pb–Br": 2.98, "Cs–Br": 3.47}, "neighbours": {"Cs1": "8 Br at 3.47 to 3.89 Å", "Cs2": "8 Br at 3.48 to 3.89 Å", "Na": "5 Br (4 at 2.75 to 3.06 and 1 at 3.60 Å) [distorted NaBr₅ trigonal bipyramid]", "Pb": "6 Br at 2.98 to 3.09 Å [PbBr₆ octahedron, angles 81 to 99°]", "Br1": "2 Na at 2.80 Å, 1 Pb at 2.98 Å and 2 Cs at 3.89 Å", "Br2": "2 Pb at 3.06 Å (99° apart) and 3 Cs (1 at 3.55 and 2 at 3.64 Å)", "Br3": "2 Pb at 3.09 Å (98° apart), 1 Na at 3.60 Å and 3 Cs (1 at 3.67 and 2 at 3.84 Å)", "Br4": "1 Na at 3.06 Å, 1 Pb at 3.08 Å and 4 Cs (2 at 3.67 and 2 at 3.70 Å)", "Br5": "1 Na at 2.75 Å and 4 Cs (2 at 3.47 and 2 at 3.48 Å)"}, "lowest_mixture_of_other_formulas": [{"formula": "Cs4PbBr6", "space_group": "R-3c", "share_of_atoms": 0.407, "formation_energy_eV_per_atom": -1.802, "structure_is_from": "the Materials Project"}, {"formula": "CsPbBr3", "space_group": "Pnma", "share_of_atoms": 0.37, "formation_energy_eV_per_atom": -1.491, "structure_is_from": "the Materials Project"}, {"formula": "NaBr", "space_group": "Fm-3m", "share_of_atoms": 0.222, "formation_energy_eV_per_atom": -1.8, "structure_is_from": "the Materials Project"}], "energy_above_that_mixture_meV_per_atom": 37}, "structure": {"cell": {"a": 4.661, "b": 19.78, "c": 14.512}, "sites": [["Cs", "4a", 0, 0.1064, 0], ["Cs", "4a", 0, 0.136, 0.3894], ["Na", "4a", 0, 0.4829, 0.2256], ["Pb", "4a", 0, 0.209, 0.6831], ["Br", "4a", 0, 0.0621, 0.6378], ["Br", "4a", 0, 0.2824, 0.047], ["Br", "4a", 0, 0.3142, 0.3192], ["Br", "4a", 0, 0.3646, 0.6915], ["Br", "4a", 0, 0.5066, 0.4122]], "relaxed_in": "r²SCAN+rVV10", "before_relaxation": {"source": "a calculated one from the Alexandria database", "space_group": "Cmc2_1", "cell": {"a": 4.73, "b": 20.643, "c": 15.386}, "sites": [["Cs", "4a", 0, 0.0948, 0], ["Cs", "4a", 0, 0.1295, 0.3682], ["Na", "4a", 0, 0.443, 0.2206], ["Pb", "4a", 0, 0.2177, 0.6485], ["Br", "4a", 0, 0.0691, 0.618], ["Br", "4a", 0, 0.2734, 0.0166], ["Br", "4a", 0, 0.3038, 0.2773], ["Br", "4a", 0, 0.3599, 0.6765], ["Br", "4a", 0, 0.4996, 0.3834]]}}, "notes_on_the_results": {"notes": ["DFT reaches this structure both by itself and after a learned potential has taken the relaxation's first steps. No distortion of lower symmetry was looked for, except any that an order of spins or orbitals brings, so the crystal may be unstable against one.", "The crystal's relaxation moved far from the starting structure.", "Through its 5 Br, Na shares edges with 2 Pb, and corners with 2 Na (Na–Br–Na 113°) and 1 Pb. Through its 6 Br, Pb shares edges with 2 Na and 2 Pb, and a corner with 1 Na. That count leaves out Cs.", "No moments survive from a start with parallel spins.", "The band gap is indirect, from a point near k = (0.31, 1, 0) to the zone-boundary point k = (0, 1, 0). The least direct gap lies at the zone-boundary point k = (0, 1, 0). Here k is in the reciprocal axes of the conventional cell."], "on_the_method": {"known_error": "On compounds with a large volume per atom in our tests, it missed measured formation enthalpies by 0.06 eV per atom and volumes by 1.7% on average. Its competing phases and elements may have used any of our builds. Put on one zero, their energies agreed within 0.13 meV per atom in nine of ten, but about one magnetic run in fifty ended in another state."}}, "run_times": {"relaxation_and_ground_state": ["The learned potential PET-MAD, first guess at the structure, which DFT may not use (18 atoms): 19 s on 4 vCPUs (AMD EPYC).", "r²SCAN+rVV10 single point, 2 runs (18 atoms, 20 k-points, spin-polarised): 19 to 25 s each on 16 vCPUs (Intel Xeon).", "r²SCAN+rVV10 single point (18 atoms, 10 k-points): 42 s on 4 vCPUs (Intel Xeon).", "r²SCAN+rVV10 relaxation, 3 runs (18 atoms): from 17 s (81 k-points, 2 steps) to 34 s (20 k-points, 9 steps) on 16 vCPUs (Intel Xeon), summing to 82 s.", "r²SCAN+rVV10 single point with band energies, 2 runs (18 atoms, 20 k-points): 22 s (bands at 30 k-points) and 25 s (bands at 18 k-points) on 16 vCPUs (Intel Xeon).", "r²SCAN+rVV10+SOC single point with band energies, 2 runs (18 atoms, 10 k-points): 49 s (bands at 10 k-points) and 53 s (with a search for the band edges over many further k-points) on 16 vCPUs (Intel Xeon).", "Together these used 77 vCPU-minutes."]}}